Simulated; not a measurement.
{"material": "amorphous BGaO₃ on GaN", "family": "amorphous insulators on GaN and silicon carbide", "design": {"channel": "GaN", "host": "B", "guest": "Ga", "share": 0.5, "nitrogen": 0}, "what": "one periodic stack of amorphous BGaO₃ and GaN(0001), with two interfaces", "formula": "Ga147B27H18N120O90", "method": "Quenched from the melt with the learned potential PET-MAD, and partly relaxed in r²SCAN with the channel's inner planes held. The barriers use this stack's line-up, HSE06 edges for the channel, and dielectric-dependent PBE0 edges for the vibrating glass. The channel is two mirrored halves, whose backs are capped with hydrogen and face each other across a gap.", "check_against_measurements": {"summary": "Barriers for holes were compared with 18 photoemission values from three groups, mostly of simple oxides on GaN. A change of insulator within one group's values was 0.63 eV off, against 1.03 eV for predicting no change, but among the metal oxides alone it was hardly better than predicting no change. Barriers for electrons failed the same check (1.6 eV off, no better than no change), and oxynitrides, the interface's own dipole and the other properties are unchecked.", "properties": {"barrier for holes": {"bar": "missed, with an error in a change of 0.63 eV, where 0.5 was allowed and predicting no change gives 1.03", "least_change_taken_as_resolved": "0.65 eV"}}, "failed": {"barrier for electrons": "an error in a change of 1.63 eV, against a bar of 0.50 and 1.60 for predicting no change"}}, "known_limit": "Against 12 measured cases on GaN and SiC, ten of this method's conduction edges were within about 0.8 eV, as often high as low. MgO's was about 3 eV too low, and that of an oxide of Al and Ti 1.5 eV too high. So a change in the barrier for electrons between insulators was no better than predicting none.", "caveats": ["By our own rule, a cell is partly crystallised if its cations' strongest Bragg peak is over half a perfect crystal's. Glassy ones have 0.15 to 0.4 of it, and some lie between.", "The hybrid's gaps of these glasses can miss those of real films by about 2 eV either way. Silica's is 9.9 eV against a measured 8.9 (Afanas'ev and Stesmans, 2000), and MgO's barriers on GaN are 2.3 eV for holes and 0.1 for electrons, against a measured 1.2 and 2.8 (Supardan and colleagues, 2019)."], "against_photoemission": "This very pair wasn't compared. In the check's Ga₂O₃ on GaN, the insulator's conduction edge over the channel's valence edge is 0.38 eV below one group's measured value, and the barrier for holes is within 0.1 eV of one group's measured value. This design may miss by another amount.", "quench_ps": 13.8, "partly_crystallised": false, "strongest_bragg_peak_of_the_cations": 0.143, "barriers_ev": {"electrons": 2.306, "holes": 1.48}, "r2scan_gap_at_one_k_point_ev": 1.849, "largest_force_left_ev_angstrom": 0.678, "structure_from_learned_potential": {"lattice_angstrom": [[9.567, 5.524, 0.0], [-9.567, 5.524, 0.0], [0.0, 0.0, 47.532]], "sites_fractional": [["Ga", 0.9916, 0.4988, 0.5894], ["Ga", 0.1577, 0.8229, 0.5883], ["Ga", 0.9965, 0.9986, 0.5883], ["Ga", 0.1669, 0.3344, 0.5903], ["Ga", 0.34, 0.6756, 0.5928], ["Ga", 0.329, 0.1605, 0.5894], ["Ga", 0.4976, 0.5014, 0.5907], ["Ga", 0.6727, 0.8394, 0.589], ["Ga", 0.4948, 0.0041, 0.5905], ["Ga", 0.6707, 0.3348, 0.5929], ["Ga", 0.8288, 0.6661, 0.5878], ["Ga", 0.8284, 0.1622, 0.5929], ["N", 0.1671, 0.6592, 0.5766], ["N", 0.3241, 0.9931, 0.5757], ["N", 0.1657, 0.1671, 0.5766], ["N", 0.3312, 0.5039, 0.5777], ["N", 0.5032, 0.8401, 0.5774], ["N", 0.4992, 0.3314, 0.5792], ["N", 0.6609, 0.6667, 0.5759], ["N", 0.8351, 0.005, 0.5755], ["N", 0.6664, 0.1672, 0.5779], ["N", 0.8286, 0.4993, 0.5755], ["N", 0.997, 0.8332, 0.5758], ["N", 0.9956, 0.3309, 0.5792], ["Ga", 0.1675, 0.6651, 0.5356], ["Ga", 0.3324, 0.999, 0.5352], ["Ga", 0.1668, 0.1668, 0.5355], ["Ga", 0.3332, 0.5013, 0.5363], ["Ga", 0.5001, 0.8342, 0.5361], ["Ga", 0.5009, 0.3335, 0.5366], ["Ga", 0.6655, 0.6667, 0.5353], ["Ga", 0.8333, 0.0011, 0.5351], ["Ga", 0.6671, 0.1668, 0.5365], ["Ga", 0.8323, 0.4993, 0.5351], ["Ga", 0.9999, 0.8335, 0.535], ["Ga", 0.9989, 0.3323, 0.5365], ["N", 0.0, 0.5, 0.5222], ["N", 0.1667, 0.8333, 0.5222], ["N", 0.0, 0.0, 0.5222], ["N", 0.1667, 0.3333, 0.5222], ["N", 0.3333, 0.6667, 0.5222], ["N", 0.3333, 0.1667, 0.5222], ["N", 0.5, 0.5, 0.5222], ["N", 0.6667, 0.8333, 0.5222], ["N", 0.5, 0.0, 0.5222], ["N", 0.6667, 0.3333, 0.5222], ["N", 0.8333, 0.6667, 0.5222], ["N", 0.8333, 0.1667, 0.5222], ["Ga", 0.0, 0.5, 0.481], ["Ga", 0.1667, 0.8333, 0.481], ["Ga", 0.0, 0.0, 0.481], ["Ga", 0.1667, 0.3333, 0.481], ["Ga", 0.3333, 0.6667, 0.481], ["Ga", 0.3333, 0.1667, 0.481], ["Ga", 0.5, 0.5, 0.481], ["Ga", 0.6667, 0.8333, 0.481], ["Ga", 0.5, 0.0, 0.481], ["Ga", 0.6667, 0.3333, 0.481], ["Ga", 0.8333, 0.6667, 0.481], ["Ga", 0.8333, 0.1667, 0.481], ["N", 0.1667, 0.6667, 0.4675], ["N", 0.3333, 1.0, 0.4675], ["N", 0.1667, 0.1667, 0.4675], ["N", 0.3333, 0.5, 0.4675], ["N", 0.5, 0.8333, 0.4675], ["N", 0.5, 0.3333, 0.4675], ["N", 0.6667, 0.6667, 0.4675], ["N", 0.8333, 1.0, 0.4675], ["N", 0.6667, 0.1667, 0.4675], ["N", 0.8333, 0.5, 0.4675], ["N", 0.0, 0.8333, 0.4675], ["N", 1.0, 0.3333, 0.4675], ["Ga", 0.1667, 0.6667, 0.4264], ["Ga", 0.3333, 1.0, 0.4264], ["Ga", 0.1667, 0.1667, 0.4264], ["Ga", 0.3333, 0.5, 0.4264], ["Ga", 0.5, 0.8333, 0.4264], ["Ga", 0.5, 0.3333, 0.4264], ["Ga", 0.6667, 0.6667, 0.4264], ["Ga", 0.8333, 1.0, 0.4264], ["Ga", 0.6667, 0.1667, 0.4264], ["Ga", 0.8333, 0.5, 0.4264], ["Ga", 0.0, 0.8333, 0.4264], ["Ga", 1.0, 0.3333, 0.4264], ["N", 0.0, 0.5, 0.4129], ["N", 0.1667, 0.8333, 0.4129], ["N", 0.0, 0.0, 0.4129], ["N", 0.1667, 0.3333, 0.4129], ["N", 0.3333, 0.6667, 0.4129], ["N", 0.3333, 0.1667, 0.4129], ["N", 0.5, 0.5, 0.4129], ["N", 0.6667, 0.8333, 0.4129], ["N", 0.5, 0.0, 0.4129], ["N", 0.6667, 0.3333, 0.4129], ["N", 0.8333, 0.6667, 0.4129], ["N", 0.8333, 0.1667, 0.4129], ["Ga", 0.0, 0.5, 0.3717], ["Ga", 0.1667, 0.8333, 0.3717], ["Ga", 0.0, 0.0, 0.3717], ["Ga", 0.1667, 0.3333, 0.3717], ["Ga", 0.3333, 0.6667, 0.3717], ["Ga", 0.3333, 0.1667, 0.3717], ["Ga", 0.5, 0.5, 0.3717], ["Ga", 0.6667, 0.8333, 0.3717], ["Ga", 0.5, 0.0, 0.3717], ["Ga", 0.6667, 0.3333, 0.3717], ["Ga", 0.8333, 0.6667, 0.3717], ["Ga", 0.8333, 0.1667, 0.3717], ["N", 0.1667, 0.6667, 0.3583], ["N", 0.3333, 1.0, 0.3583], ["N", 0.1667, 0.1667, 0.3583], ["N", 0.3333, 0.5, 0.3583], ["N", 0.5, 0.8333, 0.3583], ["N", 0.5, 0.3333, 0.3583], ["N", 0.6667, 0.6667, 0.3583], ["N", 0.8333, 1.0, 0.3583], ["N", 0.6667, 0.1667, 0.3583], ["N", 0.8333, 0.5, 0.3583], ["N", 0.0, 0.8333, 0.3583], ["N", 1.0, 0.3333, 0.3583], ["H", 0.3333, 1.0, 0.3368], ["H", 0.1667, 0.1667, 0.3368], ["H", 0.3333, 0.5, 0.3368], ["H", 0.5, 0.8333, 0.3368], ["H", 0.6667, 0.6667, 0.3368], ["H", 0.6667, 0.1667, 0.3368], ["H", 0.8333, 0.5, 0.3368], ["H", 0.0, 0.8333, 0.3368], ["H", 1.0, 0.3333, 0.3368], ["Ga", 0.9981, 0.4956, 0.0004], ["Ga", 0.1658, 0.8297, 0.0038], ["Ga", 0.9896, 0.9915, 0.0003], ["Ga", 0.16, 0.333, 0.9992], ["Ga", 0.3315, 0.6617, 0.9993], ["Ga", 0.3292, 0.1591, 0.9996], ["Ga", 0.5007, 0.4979, 0.9998], ["Ga", 0.6631, 0.8292, 0.0029], ["Ga", 0.4949, 0.9949, 0.003], ["Ga", 0.6631, 0.3292, 0.9998], ["Ga", 0.8381, 0.6649, 0.9993], ["Ga", 0.8271, 0.1575, 0.9989], ["N", 0.165, 0.6612, 0.014], ["N", 0.331, 0.9973, 0.016], ["N", 0.1611, 0.163, 0.0109], ["N", 0.3321, 0.4951, 0.0128], ["N", 0.4953, 0.8284, 0.0146], ["N", 0.4958, 0.3277, 0.0126], ["N", 0.6701, 0.6644, 0.0132], ["N", 0.8289, 0.9987, 0.015], ["N", 0.6644, 0.162, 0.0128], ["N", 0.8307, 0.4956, 0.013], ["N", 0.9996, 0.8319, 0.0142], ["N", 0.9894, 0.3252, 0.0133], ["Ga", 0.167, 0.6655, 0.055], ["Ga", 0.3333, 0.0002, 0.056], ["Ga", 0.1661, 0.1664, 0.0537], ["Ga", 0.3334, 0.4995, 0.0542], ["Ga", 0.4989, 0.8322, 0.0553], ["Ga", 0.4994, 0.3325, 0.0542], ["Ga", 0.6675, 0.6661, 0.0546], ["Ga", 0.8332, 0.0008, 0.0553], ["Ga", 0.6674, 0.1664, 0.0545], ["Ga", 0.8333, 0.4997, 0.0544], ["Ga", 0.9994, 0.8332, 0.0551], ["Ga", 0.9983, 0.332, 0.0545], ["N", 0.0, 0.5, 0.0681], ["N", 0.1667, 0.8333, 0.0681], ["N", 0.0, 0.0, 0.0681], ["N", 0.1667, 0.3333, 0.0681], ["N", 0.3333, 0.6667, 0.0681], ["N", 0.3333, 0.1667, 0.0681], ["N", 0.5, 0.5, 0.0681], ["N", 0.6667, 0.8333, 0.0681], ["N", 0.5, 0.0, 0.0681], ["N", 0.6667, 0.3333, 0.0681], ["N", 0.8333, 0.6667, 0.0681], ["N", 0.8333, 0.1667, 0.0681], ["Ga", 0.0, 0.5, 0.1093], ["Ga", 0.1667, 0.8333, 0.1093], ["Ga", 0.0, 0.0, 0.1093], ["Ga", 0.1667, 0.3333, 0.1093], ["Ga", 0.3333, 0.6667, 0.1093], ["Ga", 0.3333, 0.1667, 0.1093], ["Ga", 0.5, 0.5, 0.1093], ["Ga", 0.6667, 0.8333, 0.1093], ["Ga", 0.5, 0.0, 0.1093], ["Ga", 0.6667, 0.3333, 0.1093], ["Ga", 0.8333, 0.6667, 0.1093], ["Ga", 0.8333, 0.1667, 0.1093], ["N", 0.1667, 0.6667, 0.1227], ["N", 0.3333, 1.0, 0.1227], ["N", 0.1667, 0.1667, 0.1227], ["N", 0.3333, 0.5, 0.1227], ["N", 0.5, 0.8333, 0.1227], ["N", 0.5, 0.3333, 0.1227], ["N", 0.6667, 0.6667, 0.1227], ["N", 0.8333, 1.0, 0.1227], ["N", 0.6667, 0.1667, 0.1227], ["N", 0.8333, 0.5, 0.1227], ["N", 0.0, 0.8333, 0.1227], ["N", 1.0, 0.3333, 0.1227], ["Ga", 0.1667, 0.6667, 0.1639], ["Ga", 0.3333, 1.0, 0.1639], ["Ga", 0.1667, 0.1667, 0.1639], ["Ga", 0.3333, 0.5, 0.1639], ["Ga", 0.5, 0.8333, 0.1639], ["Ga", 0.5, 0.3333, 0.1639], ["Ga", 0.6667, 0.6667, 0.1639], ["Ga", 0.8333, 1.0, 0.1639], ["Ga", 0.6667, 0.1667, 0.1639], ["Ga", 0.8333, 0.5, 0.1639], ["Ga", 0.0, 0.8333, 0.1639], ["Ga", 1.0, 0.3333, 0.1639], ["N", 0.0, 0.5, 0.1774], ["N", 0.1667, 0.8333, 0.1774], ["N", 0.0, 0.0, 0.1774], ["N", 0.1667, 0.3333, 0.1774], ["N", 0.3333, 0.6667, 0.1774], ["N", 0.3333, 0.1667, 0.1774], ["N", 0.5, 0.5, 0.1774], ["N", 0.6667, 0.8333, 0.1774], ["N", 0.5, 0.0, 0.1774], ["N", 0.6667, 0.3333, 0.1774], ["N", 0.8333, 0.6667, 0.1774], ["N", 0.8333, 0.1667, 0.1774], ["Ga", 0.0, 0.5, 0.2186], ["Ga", 0.1667, 0.8333, 0.2186], ["Ga", 0.0, 0.0, 0.2186], ["Ga", 0.1667, 0.3333, 0.2186], ["Ga", 0.3333, 0.6667, 0.2186], ["Ga", 0.3333, 0.1667, 0.2186], ["Ga", 0.5, 0.5, 0.2186], ["Ga", 0.6667, 0.8333, 0.2186], ["Ga", 0.5, 0.0, 0.2186], ["Ga", 0.6667, 0.3333, 0.2186], ["Ga", 0.8333, 0.6667, 0.2186], ["Ga", 0.8333, 0.1667, 0.2186], ["N", 0.1667, 0.6667, 0.232], ["N", 0.3333, 1.0, 0.232], ["N", 0.1667, 0.1667, 0.232], ["N", 0.3333, 0.5, 0.232], ["N", 0.5, 0.8333, 0.232], ["N", 0.5, 0.3333, 0.232], ["N", 0.6667, 0.6667, 0.232], ["N", 0.8333, 1.0, 0.232], ["N", 0.6667, 0.1667, 0.232], ["N", 0.8333, 0.5, 0.232], ["N", 0.0, 0.8333, 0.232], ["N", 1.0, 0.3333, 0.232], ["H", 0.3333, 1.0, 0.2535], ["H", 0.1667, 0.1667, 0.2535], ["H", 0.3333, 0.5, 0.2535], ["H", 0.5, 0.8333, 0.2535], ["H", 0.6667, 0.6667, 0.2535], ["H", 0.6667, 0.1667, 0.2535], ["H", 0.8333, 0.5, 0.2535], ["H", 0.0, 0.8333, 0.2535], ["H", 1.0, 0.3333, 0.2535], ["O", 0.2743, 0.6049, 0.8859], ["O", 0.6721, 0.6276, 0.9209], ["B", 0.3875, 0.4094, 0.856], ["O", 0.411, 0.2739, 0.7327], ["O", 0.963, 0.2956, 0.7901], ["O", 0.5742, 0.9212, 0.7632], ["B", 0.5864, 0.1565, 0.797], ["O", 0.7926, 0.7946, 0.8212], ["O", 0.8786, 0.9705, 0.7262], ["B", 0.5961, 0.5117, 0.938], ["O", 0.655, 0.8549, 0.9643], ["O", 0.9557, 0.2486, 0.7007], ["Ga", 0.9772, 0.4243, 0.707], ["O", 0.5712, 0.9299, 0.9156], ["O", 0.5288, 0.1574, 0.7719], ["O", 0.2923, 0.954, 0.6625], ["O", 0.4025, 0.9951, 0.7329], ["Ga", 0.8509, 0.7769, 0.9341], ["O", 0.6883, 0.2547, 0.9147], ["O", 0.4096, 0.5715, 0.6761], ["O", 0.7107, 0.3381, 0.6301], ["Ga", 0.7737, 0.581, 0.7017], ["O", 0.6676, 0.8077, 0.8606], ["O", 0.5878, 0.4768, 0.7121], ["Ga", 0.1433, 0.1391, 0.646], ["B", 0.6759, 0.997, 0.7837], ["O", 0.1394, 0.6151, 0.7144], ["B", 0.647, 0.3552, 0.83], ["O", 0.8266, 0.1187, 0.6319], ["Ga", 0.2955, 0.8043, 0.7263], ["O", 0.2828, 0.4314, 0.788], ["O", 0.4916, 0.4894, 0.8744], ["O", 0.7947, 0.0996, 0.8901], ["Ga", 0.7206, 0.1142, 0.9247], ["O", 0.0349, 0.517, 0.9614], ["B", 0.8366, 0.9903, 0.6393], ["Ga", 0.0533, 0.6938, 0.9418], ["O", 0.611, 0.7355, 0.7221], ["B", 0.3498, 0.0344, 0.64], ["Ga", 0.485, 0.8265, 0.947], ["O", 0.0099, 0.4136, 0.7481], ["O", 0.6532, 0.0814, 0.8021], ["Ga", 0.92, 0.7766, 0.8003], ["O", 0.7956, 0.5329, 0.6636], ["O", 0.3504, 0.6688, 0.9611], ["O", 0.7162, 0.8629, 0.6272], ["O", 0.8982, 0.3129, 0.8647], ["O", 0.1128, 0.452, 0.92], ["B", 0.0956, 0.4421, 0.9485], ["Ga", 0.7885, 0.3643, 0.881], ["Ga", 0.3074, 0.7936, 0.6578], ["Ga", 0.9161, 0.143, 0.7347], ["O", 0.4426, 0.7738, 0.8001], ["O", 0.8803, 0.7698, 0.7064], ["O", 0.2422, 0.2512, 0.6768], ["O", 0.3385, 0.6362, 0.8388], ["O", 0.1297, 0.7649, 0.6251], ["B", 0.0724, 0.6396, 0.639], ["B", 0.181, 0.5801, 0.9066], ["O", 0.5863, 0.3906, 0.9259], ["O", 0.9801, 0.0105, 0.6279], ["O", 0.1839, 0.3144, 0.6292], ["Ga", 0.6672, 0.5343, 0.8829], ["O", 0.9588, 0.5164, 0.6285], ["O", 0.7943, 0.9932, 0.7858], ["Ga", 0.3309, 0.42, 0.6539], ["B", 0.7962, 0.9548, 0.9526], ["O", 0.3921, 0.3253, 0.8354], ["O", 0.4052, 0.8337, 0.6931], ["O", 0.811, 0.0987, 0.9566], ["O", 0.3919, 0.726, 0.6313], ["Ga", 0.0092, 0.9035, 0.7319], ["O", 0.0886, 0.6814, 0.8574], ["O", 0.5412, 0.5137, 0.9625], ["O", 0.8397, 0.5314, 0.8971], ["O", 0.1031, 0.7849, 0.7333], ["O", 0.2943, 0.4399, 0.726], ["O", 0.486, 0.5221, 0.6292], ["Ga", 0.5498, 0.7044, 0.6492], ["Ga", 0.4667, 0.5729, 0.7134], ["Ga", 0.8174, 0.1623, 0.6725], ["Ga", 0.1708, 0.4055, 0.7586], ["O", 0.5772, 0.2225, 0.8209], ["O", 0.3445, 0.7253, 0.7543], ["B", 0.1146, 0.052, 0.7865], ["O", 0.019, 0.9284, 0.7739], ["Ga", 0.2304, 0.2444, 0.7177], ["O", 0.4493, 0.9703, 0.9628], ["Ga", 0.7592, 0.8451, 0.698], ["O", 0.067, 0.8266, 0.824], ["O", 0.9074, 0.5474, 0.7183], ["O", 0.2901, 0.1157, 0.629], ["O", 0.8536, 0.3527, 0.67], ["O", 0.6412, 0.0502, 0.6994], ["B", 0.324, 0.9777, 0.961], ["O", 0.1826, 0.0545, 0.7243], ["O", 0.2288, 0.7499, 0.8156], ["O", 0.6287, 0.2884, 0.7197], ["O", 0.8703, 0.6241, 0.7788], ["O", 0.2656, 0.4172, 0.8586], ["B", 0.4501, 0.8042, 0.7721], ["O", 0.8929, 0.1088, 0.8462], ["B", 0.8036, 0.4922, 0.7893], ["O", 0.8592, 0.0052, 0.6694], ["O", 0.8034, 0.9137, 0.9232], ["O", 0.6808, 0.3055, 0.9621], ["B", 0.1268, 0.7514, 0.8321], ["O", 0.1633, 0.6877, 0.9146], ["Ga", 0.6036, 0.1232, 0.7362], ["O", 0.1273, 0.3562, 0.9627], ["B", 0.3321, 0.7165, 0.8183], ["O", 0.196, 0.8507, 0.9639], ["B", 0.6491, 0.3198, 0.9358], ["O", 0.8092, 0.3829, 0.778], ["O", 0.8095, 0.7065, 0.8668], ["B", 0.8666, 0.1776, 0.8656], ["O", 0.6987, 0.6774, 0.667], ["O", 0.9022, 0.9312, 0.9653], ["B", 0.8937, 0.3271, 0.7683], ["B", 0.7693, 0.6319, 0.65], ["O", 0.8882, 0.6708, 0.9614], ["O", 0.6065, 0.856, 0.6739], ["B", 0.818, 0.4208, 0.6483], ["O", 0.7247, 0.4711, 0.814], ["B", 0.5497, 0.9149, 0.6898], ["O", 0.0839, 0.1238, 0.8066], ["Ga", 0.9729, 0.7029, 0.8804], ["O", 0.6557, 0.3761, 0.8596], ["O", 0.2578, 0.1216, 0.7826], ["Ga", 0.2736, 0.2877, 0.8063], ["Ga", 0.9168, 0.1351, 0.8085], ["B", 0.0446, 0.6531, 0.7228], ["O", 0.8206, 0.6793, 0.625], ["Ga", 0.6956, 0.9012, 0.8918], ["B", 0.7601, 0.7742, 0.8481], ["O", 0.0976, 0.2174, 0.7469], ["O", 0.3312, 0.1022, 0.9627], ["O", 0.0035, 0.798, 0.9144], ["O", 0.7928, 0.193, 0.7501], ["Ga", 0.3387, 0.0987, 0.75], ["B", 0.5441, 0.3411, 0.7215], ["O", 0.4608, 0.0377, 0.6267], ["O", 0.1366, 0.6325, 0.6622], ["B", 0.2877, 0.5507, 0.8613]]}, "structure_after_r2scan": {"lattice_angstrom": [[9.567, 5.524, 0.0], [-9.567, 5.524, 0.0], [0.0, 0.0, 47.532]], "sites_fractional": [["Ga", 0.9958, 0.5024, 0.5907], ["Ga", 0.1592, 0.8263, 0.5886], ["Ga", 1.0, 0.001, 0.5897], ["Ga", 0.1722, 0.3367, 0.5904], ["Ga", 0.3429, 0.6753, 0.591], ["Ga", 0.3343, 0.1613, 0.5901], ["Ga", 0.5022, 0.5032, 0.5909], ["Ga", 0.6753, 0.8419, 0.5885], ["Ga", 0.5009, 0.0086, 0.589], ["Ga", 0.6738, 0.3336, 0.5939], ["Ga", 0.8307, 0.6672, 0.5878], ["Ga", 0.834, 0.1655, 0.5931], ["N", 0.1691, 0.6627, 0.5767], ["N", 0.3258, 0.9932, 0.5755], ["N", 0.1699, 0.168, 0.5771], ["N", 0.3355, 0.5037, 0.577], ["N", 0.5069, 0.8435, 0.5764], ["N", 0.5032, 0.3328, 0.5794], ["N", 0.6637, 0.6687, 0.5756], ["N", 0.8402, 0.0083, 0.5756], ["N", 0.6742, 0.1707, 0.5774], ["N", 0.8324, 0.5008, 0.576], ["N", 0.9979, 0.8358, 0.5759], ["N", 0.0008, 0.3349, 0.5795], ["Ga", 0.1674, 0.6656, 0.5358], ["Ga", 0.3321, 0.9988, 0.5352], ["Ga", 0.1671, 0.1667, 0.5359], ["Ga", 0.3337, 0.5011, 0.536], ["Ga", 0.5006, 0.8347, 0.5357], ["Ga", 0.5015, 0.3338, 0.537], ["Ga", 0.6657, 0.6667, 0.5353], ["Ga", 0.8343, 0.0018, 0.5354], ["Ga", 0.6686, 0.1678, 0.5365], ["Ga", 0.8326, 0.4993, 0.5356], ["Ga", 1.0, 0.8341, 0.5353], ["Ga", 0.9992, 0.3328, 0.5369], ["N", 0.0, 0.5, 0.5222], ["N", 0.1667, 0.8333, 0.5222], ["N", 0.0, 0.0, 0.5222], ["N", 0.1667, 0.3333, 0.5222], ["N", 0.3333, 0.6667, 0.5222], ["N", 0.3333, 0.1667, 0.5222], ["N", 0.5, 0.5, 0.5222], ["N", 0.6667, 0.8333, 0.5222], ["N", 0.5, 0.0, 0.5222], ["N", 0.6667, 0.3333, 0.5222], ["N", 0.8333, 0.6667, 0.5222], ["N", 0.8333, 0.1667, 0.5222], ["Ga", 0.0, 0.5, 0.481], ["Ga", 0.1667, 0.8333, 0.481], ["Ga", 0.0, 0.0, 0.481], ["Ga", 0.1667, 0.3333, 0.481], ["Ga", 0.3333, 0.6667, 0.481], ["Ga", 0.3333, 0.1667, 0.481], ["Ga", 0.5, 0.5, 0.481], ["Ga", 0.6667, 0.8333, 0.481], ["Ga", 0.5, 0.0, 0.481], ["Ga", 0.6667, 0.3333, 0.481], ["Ga", 0.8333, 0.6667, 0.481], ["Ga", 0.8333, 0.1667, 0.481], ["N", 0.1667, 0.6667, 0.4675], ["N", 0.3333, 1.0, 0.4675], ["N", 0.1667, 0.1667, 0.4675], ["N", 0.3333, 0.5, 0.4675], ["N", 0.5, 0.8333, 0.4675], ["N", 0.5, 0.3333, 0.4675], ["N", 0.6667, 0.6667, 0.4675], ["N", 0.8333, 1.0, 0.4675], ["N", 0.6667, 0.1667, 0.4675], ["N", 0.8333, 0.5, 0.4675], ["N", 0.0, 0.8333, 0.4675], ["N", 1.0, 0.3333, 0.4675], ["Ga", 0.1667, 0.6667, 0.4264], ["Ga", 0.3333, 1.0, 0.4264], ["Ga", 0.1667, 0.1667, 0.4264], ["Ga", 0.3333, 0.5, 0.4264], ["Ga", 0.5, 0.8333, 0.4264], ["Ga", 0.5, 0.3333, 0.4264], ["Ga", 0.6667, 0.6667, 0.4264], ["Ga", 0.8333, 1.0, 0.4264], ["Ga", 0.6667, 0.1667, 0.4264], ["Ga", 0.8333, 0.5, 0.4264], ["Ga", 0.0, 0.8333, 0.4264], ["Ga", 1.0, 0.3333, 0.4264], ["N", 0.0, 0.5, 0.4129], ["N", 0.1667, 0.8333, 0.4129], ["N", 0.0, 0.0, 0.4129], ["N", 0.1667, 0.3333, 0.4129], ["N", 0.3333, 0.6667, 0.4129], ["N", 0.3333, 0.1667, 0.4129], ["N", 0.5, 0.5, 0.4129], ["N", 0.6667, 0.8333, 0.4129], ["N", 0.5, 0.0, 0.4129], ["N", 0.6667, 0.3333, 0.4129], ["N", 0.8333, 0.6667, 0.4129], ["N", 0.8333, 0.1667, 0.4129], ["Ga", 0.0, 0.5, 0.3717], ["Ga", 0.1667, 0.8333, 0.3717], ["Ga", 0.0, 0.0, 0.3717], ["Ga", 0.1667, 0.3333, 0.3717], ["Ga", 0.3333, 0.6667, 0.3717], ["Ga", 0.3333, 0.1667, 0.3717], ["Ga", 0.5, 0.5, 0.3717], ["Ga", 0.6667, 0.8333, 0.3717], ["Ga", 0.5, 0.0, 0.3717], ["Ga", 0.6667, 0.3333, 0.3717], ["Ga", 0.8333, 0.6667, 0.3717], ["Ga", 0.8333, 0.1667, 0.3717], ["N", 0.1667, 0.6667, 0.3583], ["N", 0.3333, 1.0, 0.3583], ["N", 0.1667, 0.1667, 0.3583], ["N", 0.3333, 0.5, 0.3583], ["N", 0.5, 0.8333, 0.3583], ["N", 0.5, 0.3333, 0.3583], ["N", 0.6667, 0.6667, 0.3583], ["N", 0.8333, 1.0, 0.3583], ["N", 0.6667, 0.1667, 0.3583], ["N", 0.8333, 0.5, 0.3583], ["N", 0.0, 0.8333, 0.3583], ["N", 1.0, 0.3333, 0.3583], ["H", 0.3333, 1.0, 0.3368], ["H", 0.1667, 0.1667, 0.3368], ["H", 0.3333, 0.5, 0.3368], ["H", 0.5, 0.8333, 0.3368], ["H", 0.6667, 0.6667, 0.3368], ["H", 0.6667, 0.1667, 0.3368], ["H", 0.8333, 0.5, 0.3368], ["H", 0.0, 0.8333, 0.3368], ["H", 1.0, 0.3333, 0.3368], ["Ga", 0.0009, 0.4985, 0.9995], ["Ga", 0.1678, 0.8328, 0.0037], ["Ga", 0.9915, 0.9933, 0.0004], ["Ga", 0.1627, 0.3358, 0.9986], ["Ga", 0.3353, 0.6651, 0.9991], ["Ga", 0.3323, 0.1626, 0.9995], ["Ga", 0.5035, 0.5006, 0.9994], ["Ga", 0.6654, 0.8317, 0.0021], ["Ga", 0.4973, 0.9969, 0.0026], ["Ga", 0.6656, 0.3311, 0.9997], ["Ga", 0.8415, 0.6673, 0.9987], ["Ga", 0.8298, 0.1599, 0.9984], ["N", 0.1676, 0.664, 0.0137], ["N", 0.3339, 1.0, 0.0159], ["N", 0.1633, 0.1655, 0.0108], ["N", 0.3347, 0.4973, 0.0127], ["N", 0.4985, 0.8313, 0.0146], ["N", 0.4986, 0.3305, 0.0127], ["N", 0.6728, 0.6671, 0.0129], ["N", 0.8309, 0.0007, 0.0148], ["N", 0.6665, 0.1637, 0.0127], ["N", 0.8338, 0.4979, 0.0128], ["N", 0.0015, 0.834, 0.0144], ["N", 0.9923, 0.3282, 0.013], ["Ga", 0.1672, 0.6658, 0.0547], ["Ga", 0.3336, 0.0005, 0.0559], ["Ga", 0.1662, 0.1668, 0.0535], ["Ga", 0.3337, 0.4997, 0.054], ["Ga", 0.4992, 0.8326, 0.0552], ["Ga", 0.4998, 0.3329, 0.0541], ["Ga", 0.668, 0.6666, 0.0543], ["Ga", 0.8331, 0.001, 0.0552], ["Ga", 0.6676, 0.1665, 0.0543], ["Ga", 0.8338, 0.5001, 0.0541], ["Ga", 0.9995, 0.8333, 0.0551], ["Ga", 0.9983, 0.3323, 0.0542], ["N", 0.0, 0.5, 0.0681], ["N", 0.1667, 0.8333, 0.0681], ["N", 0.0, 0.0, 0.0681], ["N", 0.1667, 0.3333, 0.0681], ["N", 0.3333, 0.6667, 0.0681], ["N", 0.3333, 0.1667, 0.0681], ["N", 0.5, 0.5, 0.0681], ["N", 0.6667, 0.8333, 0.0681], ["N", 0.5, 0.0, 0.0681], ["N", 0.6667, 0.3333, 0.0681], ["N", 0.8333, 0.6667, 0.0681], ["N", 0.8333, 0.1667, 0.0681], ["Ga", 0.0, 0.5, 0.1093], ["Ga", 0.1667, 0.8333, 0.1093], ["Ga", 0.0, 0.0, 0.1093], ["Ga", 0.1667, 0.3333, 0.1093], ["Ga", 0.3333, 0.6667, 0.1093], ["Ga", 0.3333, 0.1667, 0.1093], ["Ga", 0.5, 0.5, 0.1093], ["Ga", 0.6667, 0.8333, 0.1093], ["Ga", 0.5, 0.0, 0.1093], ["Ga", 0.6667, 0.3333, 0.1093], ["Ga", 0.8333, 0.6667, 0.1093], ["Ga", 0.8333, 0.1667, 0.1093], ["N", 0.1667, 0.6667, 0.1227], ["N", 0.3333, 1.0, 0.1227], ["N", 0.1667, 0.1667, 0.1227], ["N", 0.3333, 0.5, 0.1227], ["N", 0.5, 0.8333, 0.1227], ["N", 0.5, 0.3333, 0.1227], ["N", 0.6667, 0.6667, 0.1227], ["N", 0.8333, 1.0, 0.1227], ["N", 0.6667, 0.1667, 0.1227], ["N", 0.8333, 0.5, 0.1227], ["N", 0.0, 0.8333, 0.1227], ["N", 1.0, 0.3333, 0.1227], ["Ga", 0.1667, 0.6667, 0.1639], ["Ga", 0.3333, 1.0, 0.1639], ["Ga", 0.1667, 0.1667, 0.1639], ["Ga", 0.3333, 0.5, 0.1639], ["Ga", 0.5, 0.8333, 0.1639], ["Ga", 0.5, 0.3333, 0.1639], ["Ga", 0.6667, 0.6667, 0.1639], ["Ga", 0.8333, 1.0, 0.1639], ["Ga", 0.6667, 0.1667, 0.1639], ["Ga", 0.8333, 0.5, 0.1639], ["Ga", 0.0, 0.8333, 0.1639], ["Ga", 1.0, 0.3333, 0.1639], ["N", 0.0, 0.5, 0.1774], ["N", 0.1667, 0.8333, 0.1774], ["N", 0.0, 0.0, 0.1774], ["N", 0.1667, 0.3333, 0.1774], ["N", 0.3333, 0.6667, 0.1774], ["N", 0.3333, 0.1667, 0.1774], ["N", 0.5, 0.5, 0.1774], ["N", 0.6667, 0.8333, 0.1774], ["N", 0.5, 0.0, 0.1774], ["N", 0.6667, 0.3333, 0.1774], ["N", 0.8333, 0.6667, 0.1774], ["N", 0.8333, 0.1667, 0.1774], ["Ga", 0.0, 0.5, 0.2186], ["Ga", 0.1667, 0.8333, 0.2186], ["Ga", 0.0, 0.0, 0.2186], ["Ga", 0.1667, 0.3333, 0.2186], ["Ga", 0.3333, 0.6667, 0.2186], ["Ga", 0.3333, 0.1667, 0.2186], ["Ga", 0.5, 0.5, 0.2186], ["Ga", 0.6667, 0.8333, 0.2186], ["Ga", 0.5, 0.0, 0.2186], ["Ga", 0.6667, 0.3333, 0.2186], ["Ga", 0.8333, 0.6667, 0.2186], ["Ga", 0.8333, 0.1667, 0.2186], ["N", 0.1667, 0.6667, 0.232], ["N", 0.3333, 1.0, 0.232], ["N", 0.1667, 0.1667, 0.232], ["N", 0.3333, 0.5, 0.232], ["N", 0.5, 0.8333, 0.232], ["N", 0.5, 0.3333, 0.232], ["N", 0.6667, 0.6667, 0.232], ["N", 0.8333, 1.0, 0.232], ["N", 0.6667, 0.1667, 0.232], ["N", 0.8333, 0.5, 0.232], ["N", 0.0, 0.8333, 0.232], ["N", 1.0, 0.3333, 0.232], ["H", 0.3333, 1.0, 0.2535], ["H", 0.1667, 0.1667, 0.2535], ["H", 0.3333, 0.5, 0.2535], ["H", 0.5, 0.8333, 0.2535], ["H", 0.6667, 0.6667, 0.2535], ["H", 0.6667, 0.1667, 0.2535], ["H", 0.8333, 0.5, 0.2535], ["H", 0.0, 0.8333, 0.2535], ["H", 1.0, 0.3333, 0.2535], ["O", 0.3435, 0.6364, 0.8959], ["O", 0.6868, 0.6369, 0.9221], ["B", 0.4138, 0.4546, 0.8556], ["O", 0.4305, 0.2931, 0.7329], ["O", 0.9773, 0.3076, 0.7908], ["O", 0.5796, 0.922, 0.7672], ["B", 0.609, 0.181, 0.7968], ["O", 0.8032, 0.8006, 0.8212], ["O", 0.9081, 0.9857, 0.7269], ["B", 0.6073, 0.519, 0.9383], ["O", 0.6577, 0.8603, 0.9637], ["O", 0.9668, 0.2536, 0.7003], ["Ga", 0.9945, 0.4329, 0.7072], ["O", 0.5814, 0.942, 0.9153], ["O", 0.5539, 0.1834, 0.7714], ["O", 0.3404, 0.963, 0.6592], ["O", 0.4218, 0.0119, 0.7349], ["Ga", 0.8652, 0.7872, 0.9344], ["O", 0.7126, 0.2727, 0.915], ["O", 0.4253, 0.5899, 0.6751], ["O", 0.7328, 0.3542, 0.6303], ["Ga", 0.7947, 0.5896, 0.7028], ["O", 0.6809, 0.8242, 0.8598], ["O", 0.6083, 0.5007, 0.7133], ["Ga", 0.1536, 0.1504, 0.6467], ["B", 0.6865, 0.0075, 0.7856], ["O", 0.1537, 0.6205, 0.7138], ["B", 0.6824, 0.3769, 0.8314], ["O", 0.8298, 0.1241, 0.6326], ["Ga", 0.3131, 0.8185, 0.7309], ["O", 0.3028, 0.4498, 0.7877], ["O", 0.5152, 0.5127, 0.8756], ["O", 0.8093, 0.1106, 0.8905], ["Ga", 0.7318, 0.1235, 0.9246], ["O", 0.0415, 0.5227, 0.9606], ["B", 0.8357, 0.9947, 0.6398], ["Ga", 0.0675, 0.7045, 0.9407], ["O", 0.6202, 0.7727, 0.7161], ["B", 0.3743, 0.0522, 0.6381], ["Ga", 0.4862, 0.8302, 0.9454], ["O", 0.0281, 0.4224, 0.748], ["O", 0.6691, 0.1008, 0.8027], ["Ga", 0.9411, 0.7924, 0.8022], ["O", 0.8111, 0.5484, 0.6643], ["O", 0.3599, 0.6722, 0.9613], ["O", 0.723, 0.8675, 0.6263], ["O", 0.9184, 0.3258, 0.8654], ["O", 0.1375, 0.4755, 0.9201], ["B", 0.1078, 0.4527, 0.9481], ["Ga", 0.8159, 0.3845, 0.882], ["Ga", 0.3577, 0.8021, 0.659], ["Ga", 0.9354, 0.1558, 0.7351], ["O", 0.4537, 0.7781, 0.8049], ["O", 0.901, 0.7781, 0.7081], ["O", 0.2552, 0.2654, 0.6772], ["O", 0.382, 0.7478, 0.8524], ["O", 0.1252, 0.78, 0.6255], ["B", 0.0946, 0.6604, 0.6393], ["B", 0.2276, 0.6113, 0.911], ["O", 0.6015, 0.4003, 0.9256], ["O", 0.9856, 0.0225, 0.6295], ["O", 0.1967, 0.3235, 0.6291], ["Ga", 0.686, 0.546, 0.8841], ["O", 0.9788, 0.5307, 0.6302], ["O", 0.8065, 0.0058, 0.7869], ["Ga", 0.3438, 0.4341, 0.6538], ["B", 0.8002, 0.9583, 0.9523], ["O", 0.3936, 0.3479, 0.8381], ["O", 0.4161, 0.8382, 0.6991], ["O", 0.8183, 0.1038, 0.9568], ["O", 0.4045, 0.7184, 0.6277], ["Ga", 0.0353, 0.9163, 0.7335], ["O", 0.1164, 0.7028, 0.861], ["O", 0.5446, 0.5135, 0.9623], ["O", 0.8625, 0.5512, 0.8974], ["O", 0.1224, 0.7928, 0.7344], ["O", 0.3172, 0.46, 0.7256], ["O", 0.4997, 0.5262, 0.6293], ["Ga", 0.5674, 0.7189, 0.6484], ["Ga", 0.4858, 0.596, 0.7122], ["Ga", 0.8198, 0.1708, 0.6735], ["Ga", 0.1956, 0.4269, 0.7579], ["O", 0.5983, 0.252, 0.8198], ["O", 0.3498, 0.729, 0.7591], ["B", 0.1359, 0.0693, 0.7878], ["O", 0.0438, 0.9422, 0.7759], ["Ga", 0.2501, 0.2593, 0.7182], ["O", 0.4511, 0.9721, 0.9625], ["Ga", 0.7899, 0.8589, 0.6992], ["O", 0.0718, 0.8381, 0.8299], ["O", 0.9251, 0.5562, 0.7192], ["O", 0.2883, 0.1136, 0.6299], ["O", 0.8687, 0.3665, 0.671], ["O", 0.6546, 0.0598, 0.7006], ["B", 0.3286, 0.9844, 0.9609], ["O", 0.2057, 0.0698, 0.7253], ["O", 0.2492, 0.7839, 0.8179], ["O", 0.6464, 0.3085, 0.7187], ["O", 0.9021, 0.6436, 0.7801], ["O", 0.3265, 0.5108, 0.8533], ["B", 0.4576, 0.8075, 0.7765], ["O", 0.9092, 0.1205, 0.8468], ["B", 0.8397, 0.512, 0.7906], ["O", 0.8401, 0.9968, 0.6701], ["O", 0.8106, 0.9197, 0.9231], ["O", 0.6871, 0.3084, 0.9623], ["B", 0.1475, 0.7748, 0.836], ["O", 0.2078, 0.7181, 0.9184], ["Ga", 0.6231, 0.1443, 0.7361], ["O", 0.1329, 0.3613, 0.9621], ["B", 0.3596, 0.7647, 0.8246], ["O", 0.1985, 0.8611, 0.9644], ["B", 0.6639, 0.3301, 0.9357], ["O", 0.8299, 0.4004, 0.7769], ["O", 0.8218, 0.7227, 0.8679], ["B", 0.8837, 0.1897, 0.8663], ["O", 0.7139, 0.6961, 0.6673], ["O", 0.9051, 0.9328, 0.9654], ["B", 0.9117, 0.3389, 0.7686], ["B", 0.7801, 0.6438, 0.6505], ["O", 0.8999, 0.6774, 0.9613], ["O", 0.5661, 0.8889, 0.6639], ["B", 0.8388, 0.4377, 0.6488], ["O", 0.7793, 0.4936, 0.8176], ["B", 0.5523, 0.929, 0.6904], ["O", 0.1006, 0.1403, 0.8071], ["Ga", 0.9873, 0.7254, 0.8792], ["O", 0.6771, 0.3892, 0.8609], ["O", 0.2792, 0.1423, 0.7838], ["Ga", 0.2875, 0.3076, 0.8071], ["Ga", 0.9316, 0.1481, 0.809], ["B", 0.0634, 0.6614, 0.7233], ["O", 0.8213, 0.6833, 0.6247], ["Ga", 0.7054, 0.9123, 0.8915], ["B", 0.7721, 0.787, 0.8482], ["O", 0.1191, 0.2363, 0.7466], ["O", 0.3408, 0.111, 0.9627], ["O", 0.0191, 0.8106, 0.9147], ["O", 0.8094, 0.2048, 0.75], ["Ga", 0.3625, 0.1206, 0.7515], ["B", 0.5631, 0.3627, 0.7219], ["O", 0.4873, 0.0965, 0.6207], ["O", 0.1746, 0.6555, 0.66], ["B", 0.3519, 0.631, 0.8668]]}, "definitions": "The barrier for holes is the channel's valence edge less the insulator's, and that for electrons is the insulator's conduction edge less the channel's. By our own rule, the glass's valence edge passes over one filled level for every 20 anions, which in oxides usually puts it 0.2 to 0.7 eV under the highest, and with nitrogen can put it further. Its conduction edge passes over up to as many empty levels that are spread over fewer than ten atoms.", "run_times": ["r²SCAN and HSE06 on the channel's crystal (4 atoms): 11 s on 16 vCPUs (Intel Xeon).", "melt, quench and vibrations of the glass with PET-MAD, 6 runs (125 atoms): 2,624 to 2,868 s each on 4 vCPUs (AMD EPYC).", "r²SCAN relaxation of the glass in the DFT code, 6 runs (125 atoms): 252 to 735 s each on 16 vCPUs (AMD EPYC).", "levels of the glass in the DFT code, once with HSE06 and twice with dielectric-dependent PBE0, 6 runs (125 atoms): 274 to 539 s each on 16 vCPUs (AMD EPYC, Intel Xeon).", "melt and quench of the insulator on the channel with PET-MAD, 10 runs (312 atoms): 1,412 to 2,368 s each on 16 vCPUs (AMD EPYC).", "r²SCAN relaxation of the stack in the DFT code, 10 runs (402 atoms): 424 to 1,030 s each on 16 vCPUs (Intel Xeon)."]}